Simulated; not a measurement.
{"material": "amorphous SiO₂/largely crystalline HfO₂ with an oxide layer of 75% Be and 25% Tb", "family": "dipole layers between amorphous silica and largely crystalline hafnia", "design": {"dopant": "Be", "codopant": "Tb", "share": 25}, "added_cations_1e14_per_cm2": {"Be": 5.44, "Tb": 1.81}, "method": "Learned potentials made this structure. NEP89 quenched the two films, and PET-MAD relaxed them, and then, with every mass set to 25 u, melted the middle of the stack at 5000 K, held it at 3200 K for 4.5 ps, cooled it to 1400 K in 9 ps and then to 100 K, and relaxed it. r²SCAN in our DFT code at 500 eV (PAW, Γ point, dipole correction) then relaxed it for up to 12 steps, towards 0.12 eV/Å. Atoms tagged 0 stayed where the potentials put them, and those tagged 2 moved as one body. The undoped stacks' and crystalline oxides' values were calculated beforehand in our DFT code, with the same PAW files. A threshold shift is the vacuum step of a blank, which is the same stack with a layer of HfO₂, less this stack's. The learned potential is poor for open 4f shells, so it melted Y in place of Tb, and only the DFT relaxation tells the two apart. There Tb is trivalent, with its 4f electrons held in the core, so their levels are left out of the gap.", "check_against_measurements": "This method missed its check: for six elements, differences between mean shifts were 0.32 V off, where 0.25 was allowed and predicting no change gives 0.44. That supports a large change's direction, and not its size. The other quantities are unchecked. No measured shift was compared for Be. No measured shift was compared for Tb.", "limits": "There is no silicon channel, gate metal or fixed charge, and the layer was put at the interface by hand. The potentials have no explicit long-range electrostatics. PET-MAD's energies favour large dipoles more than r²SCAN's do, so it probably exaggerates differences between layers. The slab's free faces can set its gap. The melt's height is fixed by an assumed volume for each oxide, which the added thickness mostly repeats.", "note": "This is one small glass. Its step scatters from glass to glass by 0.6 to 1.2 V, depending on the layer, so only the mean of many is a prediction. A state's shares are as our DFT code divides it among the atoms, and another division would give other shares.", "caution": "Some of these results are doubtful; see the notes after them.", "zero_of_the_shifts": "The blank only adds HfO₂ to HfO₂, which should shift nothing, yet its vacuum step lies 0.26 ± 0.05 V from that of the stack with no layer, for an unknown cause. So the zero of these shifts is unsure by about that much, and those from the blank were mostly more negative than the measured ones. This layer's mean shift is negative from the blank and positive from the stack with no layer, so the calculation doesn't show which way it moves a threshold.", "threshold_shift_of_all_cells_V": {"mean": -0.131, "standard_error": 0.073, "cells": 128, "mean_from_the_stack_with_no_layer": 0.133}, "r2SCAN": {"vacuum_step_hafnia_less_silica_eV": 1.343, "slab_gap_eV": 2.213, "highest_filled_state_shares": {"O": 0.95, "Si": 0.0, "Hf": 0.05, "Be": 0.0, "Tb": 0.0}, "lowest_empty_state_shares": {"O": 0.55, "Si": 0.45, "Hf": 0.0, "Be": 0.0, "Tb": 0.0}, "threshold_shift_V": -2.259, "largest_force_left_eV_per_angstrom": 0.231, "dopants": {"Be": {"effective_coordination_number": 3.22, "oxygen_bond_angstrom": 1.585, "share_of_its_oxygens_on_Si": 0.81, "share_of_its_oxygens_on_Hf": 0.38}, "Tb": {"effective_coordination_number": 5.14, "oxygen_bond_angstrom": 2.325, "share_of_its_oxygens_on_Si": 0.67, "share_of_its_oxygens_on_Hf": 0.75}}, "Si_O_Si_bridges": 37, "oxygens_on_one_Si": 21, "O_O_bonds": 0}, "structure_from_the_learned_potentials": {"cell_angstrom": [10.5, 10.5, 29.0], "elements": "O O O O O O O O O O Si O O Si O Si O Si Si Si O O Si O Si Si O O O O O O O O O Si Si Si Si O O O O Si Si Si Si O O O O O O Si O Si Si Si O Si Si O O O Si O O O O O O O O O Hf O O Hf O O O O Hf Hf O Hf Hf O O O O O O O Hf Hf Hf O O O Hf O O O O Hf O O O O O Hf Hf O O O O Hf O O O Hf Hf O O Hf Hf O O O Hf O Hf O O Hf Hf O Hf O Hf O O O Be O Be O O O O O O Tb Be O Be Be O Tb Be", "tags": "11111101011001100110110011000111111010000000110010101101010001010100000021221212222211112112111112211221111222121222221121212211222221111121221111111111111111111", "positions_angstrom": [[3.004, 4.96, 12.499], [5.263, 5.674, 13.86], [9.446, 9.931, 11.314], [1.215, 0.645, 10.63], [9.362, 3.204, 10.662], [0.87, 1.642, 15.171], [4.453, 9.65, 7.234], [5.154, 0.87, 13.234], [8.537, 1.467, 6.786], [9.985, 5.306, 11.646], [4.007, 6.086, 12.885], [7.376, 3.233, 5.472], [0.946, 4.693, 7.474], [4.275, 2.26, 12.864], [6.024, 0.018, 11.007], [6.876, 3.673, 9.396], [5.668, 2.308, 6.998], [5.055, 1.432, 17.15], [1.86, 2.185, 10.861], [7.638, 4.477, 6.514], [7.473, 4.78, 10.395], [7.046, 2.114, 9.868], [7.037, 1.801, 6.258], [3.736, 7.984, 9.293], [9.931, 2.051, 14.513], [10.424, 10.315, 10.052], [4.227, 7.091, 6.886], [0.634, 2.072, 7.066], [2.06, 8.692, 7.368], [7.662, 1.68, 12.287], [3.409, 2.009, 11.429], [4.808, 6.543, 11.417], [5.131, 10.302, 17.529], [1.204, 3.083, 12.033], [9.832, 8.673, 13.745], [10.15, 5.696, 7.498], [9.115, 9.892, 12.917], [1.544, 3.213, 7.804], [5.978, 0.838, 9.645], [6.539, 0.26, 5.881], [0.088, 8.867, 9.2], [5.784, 6.479, 8.863], [7.687, 3.846, 8.012], [4.573, 2.698, 8.123], [3.538, 8.081, 14.921], [4.748, 6.953, 9.948], [0.469, 8.68, 7.618], [9.09, 5.178, 6.373], [3.386, 7.475, 13.39], [5.279, 3.87, 9.038], [5.154, 8.155, 15.18], [10.352, 9.984, 6.842], [3.2, 2.699, 13.972], [6.547, 0.552, 12.491], [9.738, 0.863, 8.973], [9.362, 7.425, 14.8], [5.798, 6.813, 7.256], [9.162, 4.88, 10.379], [4.536, 1.378, 9.079], [9.944, 0.983, 7.372], [3.575, 8.362, 7.704], [7.472, 9.876, 13.22], [6.461, 5.6, 6.427], [6.296, 1.589, 16.102], [6.073, 9.755, 7.097], [5.459, 3.344, 12.757], [9.519, 5.755, 8.991], [6.605, 8.215, 6.945], [3.15, 3.108, 7.463], [6.627, 10.364, 8.513], [1.504, 2.949, 9.391], [10.481, 7.232, 7.101], [4.588, 1.432, 21.71], [0.957, 5.451, 17.746], [1.086, 8.153, 23.1], [1.083, 9.407, 21.517], [2.879, 7.02, 15.951], [6.335, 5.569, 21.999], [2.587, 2.686, 19.802], [1.088, 6.682, 21.712], [6.334, 4.194, 23.47], [8.082, 9.409, 21.517], [9.835, 5.57, 22.0], [4.588, 2.902, 23.101], [4.261, 7.64, 18.73], [1.094, 3.956, 19.253], [9.578, 1.622, 17.918], [9.934, 5.42, 19.828], [8.085, 6.685, 21.71], [8.875, 2.058, 15.729], [0.764, 2.785, 17.505], [1.089, 4.156, 21.52], [6.344, 0.21, 19.936], [8.216, 10.485, 17.603], [2.907, 6.329, 17.791], [0.962, 9.53, 19.293], [2.234, 2.988, 16.082], [2.837, 1.754, 23.527], [2.835, 4.195, 23.478], [1.477, 7.84, 18.38], [8.239, 4.249, 19.321], [9.831, 1.755, 23.527], [2.837, 7.006, 23.528], [6.299, 5.043, 19.809], [7.967, 3.021, 17.758], [6.2, 6.709, 18.577], [7.761, 7.492, 14.749], [6.335, 9.446, 23.475], [8.086, 1.437, 21.701], [4.586, 6.684, 21.708], [2.85, 10.214, 19.779], [9.833, 0.319, 22.0], [4.15, 3.687, 19.408], [6.334, 7.003, 23.526], [9.835, 7.005, 23.526], [4.592, 9.408, 21.515], [4.583, 4.157, 21.519], [2.835, 0.32, 22.0], [9.618, 8.281, 19.305], [9.801, 2.89, 19.53], [1.085, 1.432, 21.717], [4.725, 9.487, 19.398], [4.587, 8.153, 23.099], [9.751, 0.277, 19.831], [2.836, 9.446, 23.468], [8.086, 2.903, 23.096], [6.286, 6.337, 15.562], [3.127, 4.189, 17.589], [8.086, 4.161, 21.514], [6.34, 1.752, 23.524], [8.085, 8.154, 23.101], [9.834, 4.197, 23.471], [6.338, 0.317, 21.999], [2.84, 5.374, 19.815], [0.571, 0.046, 17.6], [10.047, 6.815, 18.044], [8.022, 9.591, 19.395], [5.122, 5.817, 17.124], [1.086, 2.905, 23.104], [5.244, 2.366, 18.452], [2.836, 5.567, 22.004], [9.83, 9.446, 23.472], [6.901, 7.859, 17.106], [1.507, 4.308, 14.678], [7.395, 2.836, 16.176], [8.169, 5.848, 18.035], [2.251, 3.852, 13.316], [3.604, 1.649, 16.499], [9.919, 6.001, 14.513], [6.507, 8.245, 19.764], [9.815, 3.43, 13.647], [2.747, 9.462, 15.008], [9.801, 0.658, 13.632], [6.716, 9.688, 16.012], [10.283, 3.77, 12.091], [9.978, 7.973, 16.23], [8.235, 2.279, 11.079], [0.076, 4.707, 14.359], [6.813, 4.265, 15.25], [0.818, 9.898, 15.553], [5.957, 4.183, 13.936]]}, "structure_after_r2SCAN": {"cell_angstrom": [10.5, 10.5, 29.0], "elements": "O O O O O O O O O O Si O O Si O Si O Si Si Si O O Si O Si Si O O O O O O O O O Si Si Si Si O O O O Si Si Si Si O O O O O O Si O Si Si Si O Si Si O O O Si O O O O O O O O O Hf O O Hf O O O O Hf Hf O Hf Hf O O O O O O O Hf Hf Hf O O O Hf O O O O Hf O O O O O Hf Hf O O O O Hf O O O Hf Hf O O Hf Hf O O O Hf O Hf O O Hf Hf O Hf O Hf O O O Be O Be O O O O O O Tb Be O Be Be O Tb Be", "tags": "11111101011001100110110011000111111010000000110010101101010001010100000021221212222211112112111112211221111222121222221121212211222221111121221111111111111111111", "positions_angstrom": [[2.715, 4.952, 12.162], [4.729, 5.707, 13.801], [9.31, 10.073, 11.237], [1.227, 0.577, 10.564], [9.298, 3.185, 10.574], [0.592, 1.747, 15.066], [4.453, 9.65, 7.234], [5.054, 0.934, 13.24], [8.537, 1.467, 6.786], [9.982, 5.237, 11.642], [3.614, 6.109, 12.697], [7.376, 3.233, 5.472], [0.946, 4.693, 7.474], [4.151, 2.32, 12.829], [5.928, 0.026, 10.993], [6.876, 3.673, 9.396], [5.668, 2.308, 6.998], [4.583, 1.814, 16.965], [1.826, 2.116, 10.827], [7.638, 4.477, 6.514], [7.454, 4.809, 10.372], [7.045, 2.105, 9.831], [7.037, 1.801, 6.258], [3.736, 7.984, 9.293], [9.639, 2.016, 14.423], [10.392, 10.305, 10.046], [4.227, 7.091, 6.886], [0.634, 2.072, 7.066], [2.06, 8.692, 7.368], [7.563, 1.696, 12.253], [3.361, 1.98, 11.376], [4.689, 6.484, 11.382], [4.675, 10.668, 17.27], [1.077, 2.946, 11.974], [9.536, 8.42, 13.293], [10.15, 5.696, 7.498], [8.926, 9.829, 12.825], [1.544, 3.213, 7.804], [5.978, 0.838, 9.645], [6.539, 0.26, 5.881], [0.088, 8.867, 9.2], [5.784, 6.479, 8.863], [7.687, 3.846, 8.012], [4.573, 2.698, 8.123], [3.13, 8.444, 14.427], [4.734, 6.948, 9.941], [0.469, 8.68, 7.618], [9.09, 5.178, 6.373], [2.928, 7.501, 13.074], [5.279, 3.87, 9.038], [4.734, 8.398, 14.736], [10.352, 9.984, 6.842], [3.048, 2.843, 13.857], [6.421, 0.597, 12.464], [9.738, 0.863, 8.973], [8.977, 7.408, 14.507], [5.798, 6.813, 7.256], [9.137, 4.873, 10.372], [4.536, 1.378, 9.079], [9.944, 0.983, 7.372], [3.575, 8.362, 7.704], [7.284, 9.882, 13.151], [6.461, 5.6, 6.427], [5.78, 1.987, 15.875], [6.073, 9.755, 7.097], [5.325, 3.403, 12.657], [9.519, 5.755, 8.991], [6.605, 8.215, 6.945], [3.15, 3.108, 7.463], [6.627, 10.364, 8.513], [1.504, 2.949, 9.391], [10.481, 7.232, 7.101], [3.995, 1.933, 21.403], [0.427, 5.917, 17.486], [0.493, 8.654, 22.793], [0.49, 9.908, 21.21], [2.245, 7.786, 15.654], [5.742, 6.07, 21.692], [2.048, 3.183, 19.522], [0.495, 7.183, 21.405], [5.741, 4.695, 23.163], [7.489, 9.91, 21.21], [9.242, 6.071, 21.692], [3.994, 3.403, 22.794], [3.676, 8.082, 18.427], [0.529, 4.407, 18.978], [9.081, 1.992, 17.675], [9.318, 5.877, 19.502], [7.492, 7.186, 21.402], [8.488, 2.202, 15.531], [0.232, 3.213, 17.245], [0.496, 4.657, 21.213], [5.771, 0.65, 19.632], [7.666, 10.838, 17.326], [2.364, 6.784, 17.451], [0.378, 9.936, 19.036], [1.775, 3.254, 15.912], [2.244, 2.255, 23.22], [2.242, 4.696, 23.171], [0.902, 8.387, 17.876], [7.658, 4.65, 19.015], [9.238, 2.256, 23.22], [2.244, 7.506, 23.22], [5.705, 5.496, 19.477], [7.463, 3.371, 17.486], [5.612, 7.152, 18.25], [7.384, 7.399, 14.346], [5.742, 9.946, 23.168], [7.493, 1.938, 21.394], [3.993, 7.185, 21.401], [2.269, 10.642, 19.458], [9.24, 0.82, 21.693], [3.614, 4.176, 19.114], [5.741, 7.504, 23.219], [9.242, 7.506, 23.218], [3.999, 9.909, 21.208], [3.99, 4.658, 21.212], [2.242, 0.82, 21.692], [9.057, 8.691, 18.999], [9.254, 3.34, 19.261], [0.492, 1.933, 21.41], [4.143, 9.914, 19.127], [3.994, 8.654, 22.792], [9.168, 0.714, 19.533], [2.243, 9.947, 23.161], [7.492, 3.404, 22.789], [5.846, 6.61, 15.317], [2.604, 4.62, 17.274], [7.493, 4.662, 21.207], [5.747, 2.253, 23.217], [7.492, 8.655, 22.794], [9.241, 4.698, 23.164], [5.745, 0.818, 21.692], [2.278, 5.874, 19.472], [0.062, 0.47, 17.376], [9.44, 7.199, 17.759], [7.44, 10.014, 19.123], [4.484, 6.269, 16.823], [0.492, 3.406, 22.797], [4.738, 2.81, 18.224], [2.243, 6.068, 21.697], [9.238, 9.948, 23.165], [6.385, 8.211, 16.728], [1.211, 4.443, 14.341], [6.909, 3.185, 15.968], [7.564, 6.214, 17.671], [2.039, 3.869, 13.102], [3.085, 1.906, 16.41], [9.548, 5.952, 14.524], [5.93, 8.665, 19.448], [9.561, 3.336, 13.442], [2.447, 9.875, 14.242], [9.572, 0.474, 13.749], [6.227, 10.12, 15.726], [10.186, 3.644, 12.002], [9.448, 8.208, 15.874], [8.205, 2.237, 11.055], [-0.27, 4.731, 14.093], [6.43, 4.517, 15.121], [0.741, 9.827, 15.607], [5.59, 4.333, 13.846]]}, "notes_on_the_results": {"known_limit": "Where our DFT code holds a lanthanide's 4f shell in the core, it uses pslibrary's PAW files with an added f projector. That projector was set by agreement with VASP, so a repeat in VASP isn't wholly independent. "}, "run_times": ["melt and quench of 2 cells with the learned potential PET-MAD, 64 runs (161 atoms): 2,638 to 6,477 s each on 4 vCPUs (AMD EPYC, Intel Xeon).", "r²SCAN relaxation in our DFT code, 128 runs (161 atoms): 132 to 972 s each on 16 vCPUs (AMD EPYC, Intel Xeon).", "HSE06 single point in our DFT code, 4 runs (161 atoms): 801 to 875 s each on 16 vCPUs (AMD EPYC, Intel Xeon)."]}